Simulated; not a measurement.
{"formula": "BaCu2P2Se6", "space_group": "P-1", "property": "spin–orbit splittings at the band edges", "method": {"name": "r²SCAN with spin–orbit coupling", "program": "dft", "known_error": "In our tests on 11 semiconductors with no atom heavier than tellurium, r²SCAN's split-off energies were typically 5% under the measured ones (in Carrier and Wei, arXiv:cond-mat/0403409), while its gaps are usually too narrow, and its spin splittings have had only one test against measurement (Sakano et al., arXiv:1205.3005)."}, "notes": ["The bands, and so the gap, were made self-consistent with spin–orbit coupling, with no atom moved.", "The crystal has an inversion, which with time reversal keeps every level twofold, so no band's spins are split.", "Coordinates of k are in the reciprocal axes of the conventional cell.", "The remaining notes are on the crystal's structure and ground state.", "r²SCAN+rVV10 puts Cu's and Ag's filled d levels too high, so such a compound's gap is typically 0.6 to 1.1 eV too narrow, and can close."], "values": {"r²SCAN_gap_without_the_coupling_eV": 1.35, "r²SCAN_gap_with_the_coupling_eV": 1.34, "valence_top_at": "zone-boundary point k = (0.5, 0, −0.5)", "conduction_bottom_at": "zone-boundary point k = (0, 0, 0.5)", "valence_spin_splitting_meV": 0, "valence_spin_splitting_coefficient_α_eV_Å": 0, "conduction_spin_splitting_meV": 0, "conduction_spin_splitting_coefficient_α_eV_Å": 0}, "structure": {"cell": {"a": 6.338, "b": 6.912, "c": 7.337, "alpha": 101.7, "beta": 106.45, "gamma": 105.33}, "sites": [["Ba", "1a", 0, 0, 0], ["Cu", "2i", 0.1659, 0.9255, 0.5514], ["P", "2i", 0.111, 0.4696, 0.6348], ["Se", "2i", 0.1386, 0.6731, 0.2402], ["Se", "2i", 0.2857, 0.2625, 0.5156], ["Se", "2i", 0.3554, 0.7975, 0.8164]], "relaxed_in": "r²SCAN+rVV10", "starting_structure": "a calculated one from the Alexandria database"}, "ground_state": {"method": "r²SCAN+rVV10", "program": "dft", "energy_above_hull_meV_per_atom": 107, "magnetic_order": "none"}, "notes_on_the_results": {"notes": ["Without the coupling, neither edge is a threefold level that lies clear of the other bands, so no split-off energy is given."]}, "run_times": {"this_property": ["r²SCAN single point (11 atoms, 36 k-points): 11 s on 4 vCPUs (AMD EPYC).", "r²SCAN single point (11 atoms, 150 k-points): 10 s on 16 vCPUs (AMD EPYC).", "r²SCAN single point with band energies, 2 runs (11 atoms, 36 k-points): 11 s (bands at 66 k-points) and 19 s (bands at 156 k-points) on 16 vCPUs (AMD EPYC).", "r²SCAN single point with band energies (11 atoms, 36 k-points, bands at 15 k-points): 14 s on 4 vCPUs (AMD EPYC).", "r²SCAN+SOC single point with band energies (11 atoms, 36 k-points, with a search for the band edges over many further k-points): 14 s on 16 vCPUs (AMD EPYC).", "Together these used 16 vCPU-minutes."]}}